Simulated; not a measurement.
{"formula": "C12H7LaN2O7", "space_group": "Cc", "property": "electric field gradients and quadrupole couplings", "method": {"name": "r²SCAN+rVV10", "program": "dft", "known_error": "In our tests on 74 crystals, 83 quadrupole couplings of various elements lay typically 10% from the measured ones, and within 25% four times in five, though small ones can be far off."}, "notes": ["The gradients are for atoms at rest. Vzz is the tensor's principal value of largest size. A coupling is the size of eQVzz/h, for the isotope's tabulated quadrupole moment Q (Stone, IAEA, INDC(NDS)-0833, 2021). A site's number counts its element's sites in the structure's order.", "Our tests had no ²H, and no ¹⁴N in a molecule. Where water or a CH₃, NH₃ or NH₄ group turns, a measured coupling is an average, and can be far smaller.", "The remaining notes are on the crystal's structure and ground state.", "The gap in r²SCAN+rVV10 is typically 20 to 30% too narrow, by our tests."], "caution": "Some of these results are doubtful; see the notes after them.", "structure": {"cell": {"a": 17.483, "b": 10.656, "c": 6.778, "beta": 111.1}, "sites": [["La", "4a", 0.001, 0.2473, -0.0069], ["C", "4a", 0.0079, 0.4439, 0.4071], ["C", "4a", 0.0768, -0.0022, 0.7964], ["C", "4a", 0.0894, 0.4563, 0.5814], ["C", "4a", 0.1354, 0.3509, 0.673], ["C", "4a", 0.154, 0.0767, 0.3481], ["C", "4a", 0.1922, 0.406, 0.2788], ["C", "4a", 0.2118, 0.2722, 0.3345], ["C", "4a", 0.2129, 0.3686, 0.8198], ["C", "4a", 0.2306, 0.0228, 0.4529], ["C", "4a", 0.2438, 0.4899, 0.8735], ["C", "4a", 0.2926, 0.2218, 0.4291], ["C", "4a", 0.2997, 0.0949, 0.491], ["O", "4a", 0.0091, 0.0554, 0.1979], ["O", "4a", 0.0837, 0.1106, 0.8564], ["O", "4a", 0.3187, 0.5001, 0.5184], ["O", "4a", 0.3581, 0.2893, 0.4556], ["O", "4a", 0.4157, 0.2807, 0.0914], ["O", "4a", 0.4654, 0.0415, 0.3455], ["O", "4a", 0.4873, 0.1634, 0.8257], ["N", "4a", 0.1165, 0.427, 0.137], ["N", "4a", 0.1461, 0.1973, 0.2909], ["H", "4a", 0.1104, 0.2582, 0.6265], ["H", "4a", 0.2346, 0.0746, 1.0011], ["H", "4a", 0.252, 0.2904, 0.8969], ["H", "4a", 0.342, 0.4121, 0.5045], ["H", "4a", 0.3602, 0.0557, 0.5699], ["H", "4a", 0.3916, 0.3641, 0.0563], ["H", "4a", 0.4382, 0.2579, -0.0162]], "relaxed_in": "r²SCAN+rVV10", "starting_structure": "a measured one from the Crystallography Open Database"}, "values": {"sites": {"La": {"Vzz_1e21_V_per_m2": -11.2, "asymmetry": 0.24, "isotope": "139La", "quadrupole_coupling_size_MHz": 55.5, "highest_NQR_line_MHz": 11.8}, "C1": {"Vzz_1e21_V_per_m2": 3.88, "asymmetry": 0.31}, "C2": {"Vzz_1e21_V_per_m2": 3.69, "asymmetry": 0.35}, "C3": {"Vzz_1e21_V_per_m2": -1.81, "asymmetry": 0.9}, "C4": {"Vzz_1e21_V_per_m2": 3.57, "asymmetry": 0.13}, "C5": {"Vzz_1e21_V_per_m2": -1.7, "asymmetry": 0.82}, "C6": {"Vzz_1e21_V_per_m2": -1.36, "asymmetry": 0.95}, "C7": {"Vzz_1e21_V_per_m2": -1.28, "asymmetry": 0.85}, "C8": {"Vzz_1e21_V_per_m2": 2.86, "asymmetry": 0.26}, "C9": {"Vzz_1e21_V_per_m2": 3.5, "asymmetry": 0.12}, "C10": {"Vzz_1e21_V_per_m2": -3.17, "asymmetry": 0.43}, "C11": {"Vzz_1e21_V_per_m2": -3.05, "asymmetry": 0.72}, "C12": {"Vzz_1e21_V_per_m2": 3.19, "asymmetry": 0.25}, "O1": {"Vzz_1e21_V_per_m2": -12.5, "asymmetry": 0.61, "isotope": "17O", "quadrupole_coupling_size_MHz": 7.75, "highest_NQR_line_MHz": 2.19}, "O2": {"Vzz_1e21_V_per_m2": -12.9, "asymmetry": 0.59, "isotope": "17O", "quadrupole_coupling_size_MHz": 7.98, "highest_NQR_line_MHz": 2.26}, "O3": {"Vzz_1e21_V_per_m2": 13.6, "asymmetry": 0.48, "isotope": "17O", "quadrupole_coupling_size_MHz": 8.42, "highest_NQR_line_MHz": 2.42}, "O4": {"Vzz_1e21_V_per_m2": 13.3, "asymmetry": 0.62, "isotope": "17O", "quadrupole_coupling_size_MHz": 8.21, "highest_NQR_line_MHz": 2.32}, "O5": {"Vzz_1e21_V_per_m2": -14.1, "asymmetry": 0.78, "isotope": "17O", "quadrupole_coupling_size_MHz": 8.72, "highest_NQR_line_MHz": 2.39}, "O6": {"Vzz_1e21_V_per_m2": -12.7, "asymmetry": 0.52, "isotope": "17O", "quadrupole_coupling_size_MHz": 7.86, "highest_NQR_line_MHz": 2.25}, "O7": {"Vzz_1e21_V_per_m2": -13.9, "asymmetry": 0.49, "isotope": "17O", "quadrupole_coupling_size_MHz": 8.61, "highest_NQR_line_MHz": 2.47}, "N1": {"Vzz_1e21_V_per_m2": -8.15, "asymmetry": 0.12, "Vzz_axis": "at 58° to its shortest bond (to C)", "isotope": "14N", "quadrupole_coupling_size_MHz": 4.03, "highest_NQR_line_MHz": 3.14}, "N2": {"Vzz_1e21_V_per_m2": -8.49, "asymmetry": 0.16, "Vzz_axis": "at 58° to its shortest bond (to C)", "isotope": "14N", "quadrupole_coupling_size_MHz": 4.19, "highest_NQR_line_MHz": 3.31}, "H1": {"Vzz_1e21_V_per_m2": 2.85, "asymmetry": 0.04, "isotope": "2H", "quadrupole_coupling_size_MHz": 0.197, "highest_NQR_line_MHz": 0.15}, "H2": {"Vzz_1e21_V_per_m2": 2.9, "asymmetry": 0.02, "isotope": "2H", "quadrupole_coupling_size_MHz": 0.2, "highest_NQR_line_MHz": 0.151}, "H3": {"Vzz_1e21_V_per_m2": 2.82, "asymmetry": 0.06, "isotope": "2H", "quadrupole_coupling_size_MHz": 0.195, "highest_NQR_line_MHz": 0.149}, "H4": {"Vzz_1e21_V_per_m2": 1.66, "asymmetry": 0.27, "isotope": "2H", "quadrupole_coupling_size_MHz": 0.115, "highest_NQR_line_MHz": 0.094}, "H5": {"Vzz_1e21_V_per_m2": 2.75, "asymmetry": 0.07, "isotope": "2H", "quadrupole_coupling_size_MHz": 0.19, "highest_NQR_line_MHz": 0.146}, "H6": {"Vzz_1e21_V_per_m2": 3.67, "asymmetry": 0.12, "isotope": "2H", "quadrupole_coupling_size_MHz": 0.254, "highest_NQR_line_MHz": 0.198}, "H7": {"Vzz_1e21_V_per_m2": 3.74, "asymmetry": 0.13, "isotope": "2H", "quadrupole_coupling_size_MHz": 0.259, "highest_NQR_line_MHz": 0.202}}}, "ground_state": {"method": "r²SCAN+rVV10", "program": "dft", "energy_above_hull_meV_per_atom": 187, "magnetic_order": "none"}, "notes_on_the_results": {"notes": ["By Löwdin's projections, N1's p orbital along the axis of Vzz holds 1.54 electrons, and the two across it 1.18 each on average; N2's p orbital along the axis of Vzz holds 1.55 electrons, and the two across it 1.17 each on average. These counts move charge from anions to cations, so they compare only between sites with like neighbours, and to about 0.03 electron. In our tests such counts followed large changes of a gradient, but not always those of about 10%.", "Where the asymmetry is near 1, Vzz's sign and axis say little."]}, "run_times": {"this_property": ["r²SCAN+rVV10 single point with electric field gradients (58 atoms, 72 k-points): 52 s on 16 vCPUs (AMD EPYC).", "r²SCAN+rVV10 single point (58 atoms, 72 k-points): 51 s on 16 vCPUs (AMD EPYC).", "Together these used 27 vCPU-minutes."]}}